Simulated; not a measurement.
{"formula": "La2Pd4AgZn3", "space_group": "P-4m2", "property": "Bader charges", "method": {"name": "r²SCAN, with Bader's analysis of the density", "program": "our DFT code", "known_error": "In our tests on over 100 crystals, our DFT code's and VASP's mean charges of an element differed by 0.01 e in the median, and by about 0.3 e at most, in perchlorates, where our DFT code's match a calculation with all the electrons."}, "notes": ["Sites are numbered by element in the order of the structure's list, and are given only where an element's atoms differ by 0.05 e or more.", "A Bader charge is not an oxidation state: in a salt it's usually smaller, and in an alloy it also counts how the atoms share the space.", "Our own script averages the atoms' charges, and gives any maximum of the density on a bond between two like atoms of a non-metal or metalloid to those atoms.", "Electrons between the atoms, as in an electride, count as an atom's unless the density has a maximum there."], "values": {"mean_charges_e": {"La": 1.6, "Pd": -0.81, "Ag": -0.26, "Zn": 0.1}, "charges_of_unlike_sites_e": {"Pd1": -0.65, "Pd2": -0.65, "Pd3": -0.96, "Zn1": 0.16, "Zn2": 0.07}, "mean_basin_volumes_Å3": {"La": 22.2, "Pd": 21.5, "Ag": 20.1, "Zn": 15.1}}, "structure": {"cell": {"a": 4.18, "c": 11.215}, "sites": [["La", "2g", 0, 0.5, 0.2466], ["Pd", "1a", 0, 0, 0], ["Pd", "1b", 0.5, 0.5, 0], ["Pd", "2g", 0, 0.5, 0.6522], ["Ag", "1c", 0.5, 0.5, 0.5], ["Zn", "1d", 0, 0, 0.5], ["Zn", "2g", 0, 0.5, 0.8752]], "relaxed_in": "r²SCAN", "starting_structure": "a calculated one from the Alexandria database"}, "ground_state": {"method": "r²SCAN", "program": "our DFT code", "energy_above_hull_meV_per_atom": 49, "magnetic_order": "none"}, "run_times": {"this_property": ["Our DFT code, r²SCAN single point with Bader charges (10 atoms, 432 k-points): 41 s on 4 vCPUs (AMD EPYC)."]}}